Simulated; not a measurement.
{"formula": "Mg3MnIr2", "space_group": "Fd-3m", "property": "relaxed structure and formation energy", "method": {"name": "r²SCAN", "program": "our DFT code", "known_error": "On magnetic metals in our tests, it missed measured formation enthalpies by 0.08 eV per atom and volumes by 2% on average. Its competing phases and elements may have used any of our builds. Put on one zero, their energies agreed within 0.13 meV per atom in nine of ten, but about one magnetic run in fifty ended in another state."}, "notes": ["A learned potential took the relaxation's first steps, and DFT finished it. No distortion of lower symmetry was looked for, except any that an order of spins or orbitals brings, so the crystal may be unstable against one.", "The values with spin–orbit coupling rest on a further run, with no atom moved and the spins started along c. All the others leave it out. In our tests on six compounds, our DFT code and VASP differed by 0.01 eV per atom on average in the coupling's effect on the formation energy.", "The hull is built from a list of measured and predicted phases of these elements, in the same method. Most of those were relaxed by a learned potential and then loosely by DFT, which in a few left the potential's cell as it was.", "In our tests the cohesive energies of 22 transition metals missed by 0.4 eV per atom on average, and a compound carries its elements' errors in proportion.", "The states at the Fermi level are averaged over about 0.1 eV.", "The formation energy is relative to hcp Mg, antiferromagnetic δ-Mn (lower in r²SCAN than its usual form) and fcc Ir.", "Our list of phases has no other structure of this formula, so none was compared.", "r²SCAN can give a metal moments that are too large, or that the real one lacks, and can choose the wrong order."], "values": {"formation_energy_eV_per_atom": -0.439, "energy_above_hull_meV_per_atom": 0, "cohesive_energy_eV_per_atom": 4.21, "band_gap_eV": 0.0, "states_at_fermi_level_per_eV_per_atom": 0.25, "unenhanced_sommerfeld_coefficient_mJ_per_K2_per_mol_of_atoms": 0.59, "density_g_per_cm3": 8.37, "volume_Å3_per_atom": 16.94, "magnetic_order": "antiferromagnetic", "kind_of_order_is_decided_in_this_method": true, "net_moment_μB_per_formula_unit": 0.0, "formation_energy_with_spin_orbit_eV_per_atom": -0.428, "band_gap_with_spin_orbit_eV": 0.0, "states_at_fermi_level_with_spin_orbit_per_eV_per_atom": 0.28, "dimensions_of_bonding": 3, "is_polar": false, "nearest_neighbours_Å": {"Mn–Ir": 2.55, "Mg–Ir": 2.79}, "neighbours": {"Mg": "4 Ir (2 at 2.79 and 2 at 2.88 Å), 2 Mn at 2.91 Å and 8 Mg (4 at 3.05 and 4 at 3.36 Å)", "Mn": "6 Ir at 2.55 Å and 6 Mg at 2.91 Å [icosahedron]", "Ir": "3 Mn at 2.55 Å, 6 Mg (3 at 2.79 and 3 at 2.88 Å) and 3 Ir at 2.80 Å [icosahedron]"}, "lowest_mixture_of_other_formulas": [{"formula": "Mg3Ir", "space_group": "P6_3cm", "share_of_atoms": 0.667, "formation_energy_eV_per_atom": -0.35, "structure_is_from": "the Materials Project"}, {"formula": "MnIr", "space_group": "P4/mmm", "share_of_atoms": 0.333, "formation_energy_eV_per_atom": -0.471, "structure_is_by_analogy": true}], "energy_above_that_mixture_meV_per_atom": -48}, "structure": {"origin_choice": 2, "cell": {"a": 11.76}, "sites": [["Mg", "48f", 0.423, 0.125, 0.125], ["Mn", "16c", 0, 0, 0], ["Ir", "32e", 0.2092, 0.2092, 0.2092]], "relaxed_in": "r²SCAN", "before_relaxation": {"source": "a guess, made by putting other elements into another crystal's structure, and relaxing or resizing it with learned potentials", "space_group": "Fd-3m", "origin_choice": 2, "cell": {"a": 11.775}, "sites": [["Mg", "48f", 0.4235, 0.125, 0.125], ["Mn", "16c", 0, 0, 0], ["Ir", "32e", 0.2101, 0.2101, 0.2101]]}}, "notes_on_the_results": {"notes": ["The relaxed crystal is itself among the listed phases, one built by analogy with a form of Mg₃MnNi₂."]}, "run_times": {"relaxation_and_ground_state": ["The learned potential PET-OMat, first guess at the structure, which DFT may not use (24 atoms): 9 s on 4 vCPUs (AMD EPYC).", "Our DFT code, r²SCAN single point (24 atoms, 3×3×3 k-mesh, spin-polarised): 10 s on 4 vCPUs (AMD EPYC).", "Our DFT code, r²SCAN single point, 9 runs (spin-polarised): from 7 s (24 atoms, 5×5×5 k-mesh, light settings) to 1.8 min (48 atoms, 108 k-points) on 16 vCPUs, summing to 6.8 min.", "Our DFT code, r²SCAN relaxation, 2 runs (spin-polarised): 24 s (24 atoms, 5×5×5 k-mesh, 5 steps) and 3.2 min (48 atoms, 64 k-points, 4 steps) on 16 vCPUs (Intel Xeon).", "Our DFT code, r²SCAN single point with band energies (48 atoms, 108 k-points, bands at 39 k-points, spin-polarised): 3.5 min on 16 vCPUs (Intel Xeon).", "Our DFT code, r²SCAN single point with density of states (48 atoms, 32 k-points, 256-point k-mesh for the density of states, spin-polarised): 55 s on 16 vCPUs (AMD EPYC).", "Our DFT code, r²SCAN+SOC single point with density of states (48 atoms, 32 k-points, 256-point k-mesh for the density of states): 3.0 min on 16 vCPUs (AMD EPYC).", "Together these used 4.8 vCPU-hours."]}}